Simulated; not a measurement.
{"formula": "AlF3", "space_group": "P4/mbm", "property": "lattice thermal conductivity", "of": {"temperature_K": 300}, "method": {"name": "harmonic phonons by finite displacements in r²SCAN", "program": "Our DFT code for the forces and phonopy 4.13 for the interpolation, with our own scripts for the force constants and sums", "known_error": "In our tests of r²SCAN, 11 of 136 crystals with a measured structure had an imaginary mode, and in 7 crystals whose lowest mode was at 20i to 73i cm⁻¹, VASP's lay within 9 cm⁻¹ of it."}, "notes": ["The remaining notes are on the crystal's structure and ground state.", "The gap of a halide in r²SCAN is typically 25 to 35% too narrow, by our tests."], "caution": "Some of these results are doubtful; see the notes after them.", "structure": {"cell": {"a": 11.488, "c": 3.597}, "sites": [["Al", "2c", 0, 0.5, 0.5], ["Al", "8j", 0.0759, 0.208, 0.5], ["F", "2d", 0, 0.5, 0], ["F", "4h", 0.2845, 0.7845, 0.5], ["F", "8i", 0.0773, 0.2085, 0], ["F", "8j", 0.0002, 0.3446, 0.5], ["F", "8j", 0.0671, 0.8588, 0.5]], "relaxed_in": "r²SCAN", "starting_structure": "a calculated one from the Materials Project"}, "values": {"conductivity_W_per_m_K": null}, "ground_state": {"method": "r²SCAN", "program": "our DFT code", "energy_above_hull_meV_per_atom": 15, "magnetic_order": "none"}, "notes_on_the_results": {"notes": ["No conductivity was calculated, since the Boltzmann equation needs every phonon to be real.", "There are imaginary modes at 3 of the 6 wavevectors that were calculated. The lowest calculated mode is 58i cm⁻¹ at Z. It has 100% of its kinetic energy on F. F moves furthest. So the crystal would distort at 0 K, unless zero-point motion prevents it. Heat can make such a structure stable, which harmonic phonons can't show.", "The remaining notes are on the crystal's structure and ground state.", "The crystal lies 15 meV per atom above another structure of this formula, a measured one (COD 1000467) in space group R-3c."]}, "run_times": {"this_property": ["Our DFT code, r²SCAN single point (40 atoms, 32 k-points): 25 s on 4 vCPUs (AMD EPYC).", "Our DFT code, r²SCAN single point, 89 runs: from 10 s (40 atoms, 32 k-points) to 35 s (80 atoms, 16 k-points) on 16 vCPUs (AMD EPYC), summing to 33 min.", "Our DFT code, r²SCAN DFPT permittivity and Born charges with their ground state (40 atoms, 20 k-points, further k-points of its own for the field's response): 18 s on 16 vCPUs (AMD EPYC).", "phonopy, phonon spectrum and thermal properties from given force constants (40 atoms): 7 s on 4 vCPUs (AMD EPYC).", "phonopy, phonon density of states from given force constants (40 atoms): 3 s on 4 vCPUs (AMD EPYC).", "Together these used 8.8 vCPU-hours."]}}